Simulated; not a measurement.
{"formula": "LaZn7", "space_group": "Immm", "property": "Bader charges", "method": {"name": "r²SCAN, with Bader's analysis of the density", "program": "our DFT code", "known_error": "In our tests on over 100 crystals, our DFT code's and VASP's mean charges of an element differed by 0.01 e in the median, and by about 0.3 e at most, in perchlorates, where our DFT code's match a calculation with all the electrons."}, "notes": ["Sites are numbered by element in the order of the structure's list, and are given only where an element's atoms differ by 0.05 e or more.", "A Bader charge is not an oxidation state: in a salt it's usually smaller, and in an alloy it also counts how the atoms share the space.", "Our own script averages the atoms' charges, and gives any maximum of the density on a bond between two like atoms of a non-metal or metalloid to those atoms.", "Electrons between the atoms, as in an electride, count as an atom's unless the density has a maximum there."], "values": {"mean_charges_e": {"La": 1.5, "Zn": -0.21}, "charges_of_unlike_sites_e": {"Zn1": -0.13, "Zn2": -0.35, "Zn3": -0.17}, "mean_basin_volumes_Å3": {"La": 23.0, "Zn": 16.7}}, "structure": {"cell": {"a": 4.099, "b": 7.033, "c": 9.73}, "sites": [["La", "2a", 0, 0, 0], ["Zn", "2d", 0.5, 0, 0.5], ["Zn", "4j", 0.5, 0, 0.2502], ["Zn", "8l", 0, 0.1824, 0.3608]], "relaxed_in": "r²SCAN", "starting_structure": "a calculated one from the Alexandria database"}, "ground_state": {"method": "r²SCAN", "program": "our DFT code", "energy_above_hull_meV_per_atom": 46, "magnetic_order": "none"}, "run_times": {"this_property": ["Our DFT code, r²SCAN single point with Bader charges (8 atoms, 640 k-points): 29 s on 4 vCPUs (AMD EPYC)."]}}